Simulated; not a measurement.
{"formula": "La3Cu4P4O2", "space_group": "I4/mmm", "property": "optical response and colour of a metal", "method": {"name": "r²SCAN", "program": "dft", "known_error": "In our tests on 21 metals, its reflectance near 633 nm missed the measured one by 4 percentage points in the median, but by 19 to 28 in copper, TiN and AuAl₂, and in an earlier test by 38 in VN."}, "notes": ["The spectrum is that of independent particles, without local fields or spin–orbit coupling. The free electrons' damping isn't calculated, but taken as 0.1 eV. The transitions between bands are smeared by 0.1 eV, and their lifetimes, which would smooth peaks and dips, are left out.", "A reflectance is a flat surface's at normal incidence, and the colour is that of its mirror reflection in daylight. They and ε are means over polarisations. The film is free-standing and has that mean ε, and the sunlight is AM1.5G. The sphere is far smaller than the wavelength, and a value for a range is a mean over photon energy.", "r²SCAN puts the filled d bands of Cu too high, so any transitions from them begin too low, in a true metal by some tenths of an eV. r²SCAN misplaces the f levels of La, so the transitions from or to them are unreliable.", "The lowest plasmon is taken as the first energy at which ε₁ rises through zero with an ε₂ under 2, or under 5 if that zero is sharp. The strongest peak of energy loss can lie far higher."], "values": {"unscreened_plasma_energy_of_free_electrons_eV": 2.7, "least_unscreened_plasma_energy_over_polarisations_eV": 0.99, "polarisation_of_plasmon_and_onset": "across c", "lowest_plasmon_eV": 1.0, "interband_onset_eV": null, "width_of_clear_window_above_plasmon_eV": 0.0, "reflectance_percent": {"450 nm": 46, "550 nm": 42, "633 nm": 34, "650 nm": 33}, "permittivity_at_633_nm": {"ε1": 13, "ε2": 3.9}, "interband_ε2": {"0.5 eV": 13, "0.75 eV": 4.7, "1 eV": 5.2, "1.25 eV": 8.7, "1.5 eV": 5.8, "2 eV": 4.1, "3 eV": 13, "5 eV": 6.0}, "colour_CIELAB": {"L*": 71, "a*": -6, "b*": -7, "C*": 9}, "sunlight_absorbed_by_an_opaque_piece_percent": 61, "daylight_through_a_10_nm_film_percent": 32, "width_of_hyperbolic_range_eV": 0.61, "absorption_of_a_small_sphere_in_water_um2_per_um3": {"400 to 700 nm": 9.2, "700 to 1350 nm": 6.0}, "mean_interband_ε2_from_800_to_2500_nm": 7.2}, "structure": {"cell": {"a": 4.041, "c": 26.895}, "sites": [["La", "2a", 0, 0, 0], ["La", "4e", 0, 0, 0.296], ["Cu", "8g", 0, 0.5, 0.0934], ["P", "4e", 0, 0, 0.1369], ["P", "4e", 0, 0, 0.4581], ["O", "4d", 0, 0.5, 0.25]], "relaxed_in": "r²SCAN", "starting_structure": "a calculated one from the Materials Project"}, "ground_state": {"method": "r²SCAN", "program": "dft", "energy_above_hull_meV_per_atom": 0, "magnetic_order": "none"}, "notes_on_the_results": {"notes": ["The free electrons' plasma energy is 2.70 eV (3.2 across c and 1.0 along c). The plasmon is given for light polarised across c, where the crystal conducts best. With the transitions between bands, the lowest plasmon lies at 1.00 eV, where that polarisation's ε₁ rises through zero and ε₂, with the free electrons' part, is 2.3. With such a loss a zero counts only if its width is under a fifth of its energy, and this one's is 0.14 eV, which depends on the assumed damping. By axis, the lowest plasmons are: 1.00 eV across c and none under 8 eV (a zero at 0.15 eV is too damped) along c.", "Up to 8 eV, the mean ε₂ of the transitions between bands has local peaks of 9.0 at 1.3 eV, 22 at 2.5 eV and 8.0 at 6.1 eV. For light polarised across c, the ε₂ of the transitions between bands is already over 1 at 0.3 eV, the lowest energy that is looked at, so no onset is given. It is over 1 at the plasmon, so no clear window, in which it would stay under 1, opens there.", "At 633 nm, depending on the polarisation, it reflects 33% across c and 38% along c, a contrast of 5 points.", "Between 0.5 and 5 eV, a small sphere of it in water absorbs with its most prominent peak at 0.91 eV, where its cross-section for each volume is 24 μm² per μm³ and ε is −3.2 + 2.8i for the polarisation that absorbs most. By 5 eV that cross-section has risen further, to 50. The sphere's plasmon needs ε₁ near −3.5 and a small ε₂.", "From 0.31 eV to 0.92 eV the crystal is hyperbolic: ε₁ is negative for one polarisation and positive for another, and in both larger in size than ε₂. The loss matters least at 0.76 eV, where ε is −12 + 5.1i across c and 20 + 8.1i along c. Its lower end is set by the positive ε₁, where ε is 12 + 13i along c. Its upper end is set by the negative ε₁, where ε is −2.4 + 2.6i across c."]}, "run_times": {"this_property": ["r²SCAN single point with independent-particle optics (13 atoms, 256 k-points, 102 empty bands): 47 min on 4 vCPUs (AMD EPYC)."]}}